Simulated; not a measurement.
{"material": "VH₂ on GaN(0001)", "family": "contacts to nitride semiconductors", "design": {"semiconductor": "GaN", "face": "(0001)", "contact": "VH2"}, "name": "VH₂ on GaN(0001)", "semiconductor": "GaN", "semiconductor_face": "(0001)", "contact": "VH2", "contact_structure": "relaxed from COD 1538936", "contact_space_group": "Fm-3m", "spin": "none, so any magnetic order is left out", "terminating_element": null, "segregated_element": null, "method": "Periodic cells of alternating semiconductor and contact, each with two interfaces and its own orientation of the contact, which takes the strain. The learned potential PET-MAD chose each cell's endings and arrangement. Our DFT code then relaxed all but the semiconductor's middle in r²SCAN (PAW, 480 eV). A barrier joins r²SCAN's Fermi level to the bulk's HSE06 band edges through the electrostatic potential in that middle, with spin–orbit coupling in the valence edge. It is the named face's, and the interface energy is the mean of that face's and the opposite one's. The interface energy is against the bulk semiconductor and the strained contact, whose strain energy is the learned potential's, at the chemical potentials given, which are in the middle of any range that is left free, and against the pure element for any added atoms. That with no reservoir has each cell at the potentials that favour it least, of those that the two crystals allow. A relaxation has settled once its forces are under 0.12 eV/Å and the next step promises under 0.03 eV, or once they are under 0.35 eV/Å and two steps have gained under 0.03 eV.", "check_against_measurements": {"summary": "This method failed its comparison with measurements on such contacts. Against published electron barriers of 13 contacts on GaN and AlN, it was 1.16 eV off (root mean square), though studies of n-type and p-type layers differ by more than that among themselves. Within one study, the difference between two contacts was 1.00 eV off, which is worse than the 0.42 eV of predicting none. AlGaN₂, BN, most compounds and interface energies are unchecked. That comparison came before the search was made to favour stoichiometric faces, and a rerun of most of its cases was still worse than predicting none. The calculated gaps of GaN and AlN are 3.15 and 5.61 eV, against a measured 3.43 (Liu et al., MRS Proceedings) and 6.02 (Physical Review B 82, 075208, 2010). So these values are this method's, and aren't known to be a real contact's.", "properties": {}}, "notes": ["on this polar face the barrier is rough, as the potential's slope in the semiconductor's middle is followed in a straight line to the face", "every interface is clean and at 0 K; the search lets the outer 3 to 4 Å of each crystal mix, which for a reactive metal can take up most or all of the contact, as that may be only 11 Å thick", "the search is short and can miss the lowest arrangement, and the barriers have no image lowering or band bending", "the k-mesh is shifted to leave out the zone's centre, so states at a band's very edge aren't sampled; a negative barrier means that the Fermi level lies in the band, and its size is rough", "VASP supplied the band edges' small steps from the k-mesh to the true extrema, and the spin–orbit shift", "in choosing the cells, any more or less N than a stoichiometric face has was priced at whichever end of the semiconductor's range of chemical potentials favours it least", "the search could add or remove outer atoms, so the element that meets the contact needn't be the one that usually ends this face"], "caution": "Some of these results are doubtful; see the notes after them.", "electron_barrier_eV": 0.48, "hole_barrier_eV": 2.68, "hse06_band_gap_eV": 3.15, "interface_energy_J_per_m2": 1.48, "interface_energy_with_no_reservoir_J_per_m2": 2.01, "values_are": "means over the cells", "cells_without_a_result": 0, "barrier_standard_error_eV": 0.19, "barrier_standard_error_is": "from the 0.27 eV by which such a contact's cells usually scatter", "chemical_potentials_against_the_elements_eV": {"Ga": -0.65, "N": -0.65, "V": -0.35, "H": -0.18}, "cells": [{"contact_face": "(111)", "contact_strains_percent": [-5.0, -5.0], "area_angstrom2": 61.6, "formula": "H89Ga56N63V47", "electron_barrier_eV": 0.43, "hole_barrier_eV": 2.73, "interface_energy_J_per_m2": 0.81, "rough_electron_barrier_at_the_opposite_face_eV": -0.74, "k_mesh": [4, 4, 1], "largest_force_eV_per_angstrom": 0.083, "relaxation_settled": true, "thickest_mixed_layer_angstrom": 0.9, "contact_atoms": 136, "contact_atoms_over_3.6_angstrom_from_the_semiconductors": 91, "structure_from_the_learned_potential": {"lattice_angstrom": [[-1.594, 8.284, 0.0], [-6.377, -5.523, 0.0], [0.83, 3.442, 36.031]], "species": ["H", "H", "H", "H", "H", "H", "H", "H", "H", "V", "V", "V", "V", "V", "V", "V", "V", "V", "H", "H", "H", "H", "H", "H", "H", "H", "H", "H", "H", "H", "H", "H", "H", "H", "H", "N", "N", "N", "N", "N", "N", "N", "Ga", "Ga", "Ga", "Ga", "Ga", "Ga", "Ga", "N", "N", "N", "N", "N", "N", "N", "Ga", "Ga", "Ga", "Ga", "Ga", "Ga", "Ga", "N", "N", "N", "N", "N", "N", "N", "Ga", "Ga", "Ga", "Ga", "Ga", "Ga", "Ga", "N", "N", "N", "N", "N", "N", "N", "Ga", "Ga", "Ga", "Ga", "Ga", "Ga", "Ga", "N", "N", "N", "N", "N", "N", "N", "Ga", "Ga", "Ga", "Ga", "Ga", "Ga", "Ga", "N", "N", "N", "N", "N", "N", "N", "Ga", "Ga", "Ga", "Ga", "Ga", "Ga", "Ga", "N", "N", "N", "N", "N", "N", "N", "Ga", "Ga", "Ga", "Ga", "Ga", "Ga", "Ga", "Ga", "Ga", "Ga", "N", "N", "N", "N", "N", "N", "N", "Ga", "Ga", "Ga", "Ga", "V", "V", "N", "N", "N", "N", "N", "N", "N", "H", "V", "V", "V", "V", "V", "V", "V", "V", "V", "H", "H", "H", "H", "H", "H", "H", "H", "H", "H", "H", "H", "H", "H", "H", "H", "H", "V", "V", "V", "V", "V", "V", "V", "V", "V", "H", "H", "H", "H", "H", "H", "H", "H", "H", "H", "H", "H", "H", "H", "H", "H", "H", "H", "V", "V", "V", "V", "V", "V", "V", "V", "V", "H", "H", "H", "H", "H", "H", "H", "H", "H", "H", "H", "H", "H", "H", "H", "H", "H", "H", "V", "V", "V", "V", "V", "V", "V", "V", "V", "H", "H", "H", "H", "H", "H", "H", "H", "H"], "cartesian_positions_angstrom": [[-2.667, 7.067, -15.234], [-4.796, 5.229, -15.231], [-2.14, 4.306, -15.232], [-4.27, 2.45, -15.224], [-3.742, -0.279, -15.225], [-6.372, 0.624, -15.226], [-1.575, 1.552, -15.188], [-5.866, -2.169, -15.184], [-6.947, 3.413, -15.182], [-5.313, 3.682, -14.557], [-3.2, 5.533, -14.568], [-7.439, 1.831, -14.559], [-6.918, -0.897, -14.556], [-4.249, -1.811, -14.555], [-2.152, 0.002, -14.558], [-2.687, 2.771, -14.556], [-4.795, 0.93, -14.534], [-6.394, -3.669, -14.342], [-4.711, -3.34, -13.67], [-0.573, 0.231, -13.67], [-1.14, 3.148, -13.658], [-3.736, 4.01, -13.664], [-1.617, 5.836, -13.666], [-2.663, -1.525, -13.662], [-5.332, -0.602, -13.646], [-5.86, 2.162, -13.648], [-3.203, 1.238, -13.648], [-6.381, -3.693, -12.728], [-3.185, 0.0, -11.703], [-6.366, -0.001, -11.703], [-4.779, 2.758, -11.703], [-1.554, 2.756, -11.692], [-4.794, -2.787, -11.692], [-3.182, 5.52, -11.692], [-0.008, 0.03, -11.692], [-3.183, 0.001, -10.678], [-6.371, -0.001, -10.677], [-4.779, 2.761, -10.678], [-1.595, 2.767, -10.667], [-4.77, -2.759, -10.667], [-1.592, 8.276, -10.666], [-3.184, 5.523, -10.666], [-6.372, -3.681, -10.058], [-6.374, 1.841, -10.048], [-3.183, 1.843, -10.048], [-4.777, -0.921, -10.047], [-1.588, 4.603, -10.043], [-4.778, 4.601, -10.043], [-1.591, -0.919, -10.043], [-6.374, -3.68, -8.127], [-6.373, 1.842, -8.125], [-3.186, 1.842, -8.125], [-4.779, -0.918, -8.125], [-1.59, 4.605, -8.123], [-4.778, 4.602, -8.122], [-1.593, -0.919, -8.122], [-4.782, -2.76, -7.448], [-6.374, -5.519, -7.448], [-1.589, 2.762, -7.448], [-3.186, 0.002, -7.445], [-6.373, 0.002, -7.445], [-4.779, 2.762, -7.445], [-3.185, 5.524, -7.444], [-4.782, -2.761, -5.518], [-6.375, 0.0, -5.517], [-3.187, 0.001, -5.517], [-4.781, 2.762, -5.517], [0.001, 0.001, -5.518], [-1.593, 2.762, -5.518], [-3.187, 5.523, -5.516], [-6.375, -3.681, -4.858], [-1.592, 4.602, -4.858], [-4.781, -0.92, -4.858], [-6.376, 1.842, -4.858], [-1.592, -0.919, -4.858], [-3.186, 1.842, -4.858], [-4.782, 4.603, -4.858], [-6.377, -3.682, -2.917], [-1.594, 4.602, -2.917], [-4.783, -0.92, -2.917], [-6.377, 1.841, -2.917], [-1.594, -0.92, -2.917], [-3.188, 1.841, -2.917], [-4.783, 4.602, -2.917], [-4.783, -2.761, -2.277], [-6.377, 0.0, -2.277], [-3.188, 0.0, -2.277], [-4.783, 2.761, -2.277], [0.0, 0.0, -2.277], [-1.594, 2.761, -2.277], [-3.188, 5.522, -2.277], [-4.783, -2.761, -0.32], [-6.377, 0.0, -0.32], [-3.188, 0.0, -0.32], [-4.783, 2.761, -0.32], [0.0, 0.0, -0.32], [-1.594, 2.761, -0.32], [-3.188, 5.522, -0.32], [-6.377, -3.682, 0.32], [-1.594, 4.602, 0.32], [-4.783, -0.92, 0.32], [-6.377, 1.841, 0.32], [-1.594, -0.92, 0.32], [-3.188, 1.841, 0.32], [-4.783, 4.602, 0.32], [-6.377, -3.682, 2.277], [-1.594, 4.602, 2.277], [-4.783, -0.92, 2.277], [-6.377, 1.841, 2.277], [-1.594, -0.92, 2.277], [-3.188, 1.841, 2.277], [-4.783, 4.602, 2.277], [-4.783, -2.761, 2.917], [-6.377, 0.0, 2.917], [-3.188, 0.0, 2.917], [-4.783, 2.761, 2.917], [0.0, 0.0, 2.917], [-1.594, 2.761, 2.917], [-3.188, 5.522, 2.917], [-4.809, -2.751, 4.889], [-6.364, 0.0, 4.885], [-3.191, -0.001, 4.894], [-4.77, 2.744, 4.87], [0.006, 0.014, 4.873], [-1.602, 2.75, 4.887], [-3.185, 5.522, 4.999], [-6.396, -3.683, 5.519], [-1.536, 4.566, 5.493], [-4.774, -0.914, 5.527], [-6.379, 1.848, 5.468], [-1.581, -0.854, 5.502], [-3.184, 1.832, 5.529], [-4.845, 4.568, 5.426], [-3.264, 5.488, 7.537], [0.12, 0.113, 8.257], [-6.325, 0.088, 8.096], [-6.431, -3.667, 7.48], [-4.808, -0.92, 7.51], [-3.192, 1.8, 7.485], [-6.354, 1.882, 7.392], [-4.892, 4.552, 7.458], [-1.547, 4.575, 7.543], [-1.583, -0.865, 7.535], [-4.893, -2.74, 8.1], [-4.774, 2.675, 8.071], [-1.647, 2.681, 8.27], [-3.231, -0.011, 8.273], [-2.136, 6.309, 9.504], [-4.387, 4.736, 9.742], [-4.717, -3.04, 10.028], [-3.903, 0.032, 10.108], [-4.612, 2.871, 10.066], [-1.753, 2.08, 10.135], [-6.641, 0.769, 10.053], [-2.499, 4.738, 10.442], [-1.45, -0.788, 10.433], [-6.266, -1.581, 10.494], [-5.061, 1.266, 11.077], [-4.439, -1.487, 11.224], [-2.364, 0.538, 11.263], [-6.495, -3.236, 11.189], [-2.98, 3.128, 11.264], [-7.194, -0.48, 11.444], [-7.657, 2.213, 11.281], [-5.675, 4.02, 11.515], [-3.501, 5.978, 11.644], [-3.542, 1.629, 12.076], [-0.668, 0.787, 12.05], [-5.479, -0.294, 12.07], [-1.271, 3.398, 12.111], [-3.065, -1.06, 12.217], [-6.082, 2.44, 12.12], [-4.088, 4.358, 12.25], [-1.835, 6.289, 12.225], [-4.981, -2.886, 12.262], [-2.364, 0.386, 13.166], [-5.045, 1.282, 13.156], [-2.909, 3.168, 13.194], [-6.589, -3.272, 13.186], [-7.162, -0.528, 13.261], [-7.69, 2.219, 13.218], [-3.462, 5.93, 13.421], [-5.595, 4.054, 13.351], [-3.445, 1.614, 13.871], [-5.53, -0.269, 13.859], [-0.768, 0.71, 13.886], [-1.305, 3.44, 13.932], [-2.971, -1.122, 13.982], [-5.029, -2.944, 13.97], [-3.982, 4.362, 14.002], [-6.101, 2.494, 13.951], [-1.833, 6.23, 14.0], [-4.0, 0.112, 14.622], [-1.856, 1.907, 14.616], [-1.337, -0.812, 14.643], [-6.095, -1.739, 14.637], [-4.504, 2.805, 14.646], [-5.558, -4.516, 14.635], [-6.588, 0.944, 14.636], [-3.451, -2.666, 14.678], [-2.363, 4.671, 14.665], [-1.847, 6.216, 15.796], [-3.972, 4.379, 15.82], [-1.31, 3.46, 15.767], [-6.094, 2.532, 15.771], [-3.438, 1.61, 15.741], [-0.781, 0.692, 15.739], [-5.561, -0.232, 15.74], [-2.906, -1.146, 15.797], [-5.029, -2.988, 15.801], [-2.371, 4.681, 16.476], [-4.501, 2.831, 16.466], [-1.846, 1.92, 16.436], [-6.62, 0.995, 16.453], [-3.975, 0.086, 16.463], [-1.311, -0.83, 16.461], [-6.096, -1.754, 16.46], [-3.442, -2.675, 16.486], [-5.568, -4.524, 16.448], [-7.684, 2.224, 17.148], [-3.433, 5.916, 17.16], [-7.155, -0.532, 17.163], [-5.57, 4.062, 17.156], [-2.903, 3.14, 17.155], [-6.63, -3.296, 17.144], [-5.037, 1.304, 17.166], [-2.377, 0.392, 17.152], [-4.506, -1.449, 17.17], [-2.373, 4.686, 18.286], [-4.5, 2.842, 18.282], [-1.844, 1.926, 18.263], [-6.625, 1.004, 18.276], [-3.968, 0.083, 18.283], [-1.312, -0.838, 18.274], [-6.092, -1.758, 18.28], [-3.438, -2.676, 18.291], [-5.561, -4.519, 18.267], [-2.906, 3.151, 18.972], [-5.034, 1.306, 18.993], [-2.374, 0.394, 18.965], [-7.15, -0.528, 18.986], [-4.504, -1.444, 18.991], [-3.436, 5.915, 18.973], [-6.626, -3.291, 18.96], [-5.563, 4.071, 18.97], [-7.688, 2.232, 18.964], [-1.843, 6.222, 19.683], [-3.969, 4.378, 19.687], [-1.309, 3.454, 19.682], [-6.099, 2.538, 19.684], [-3.434, 1.616, 19.686], [-0.78, 0.697, 19.669], [-5.563, -0.225, 19.678], [-2.904, -1.14, 19.684], [-5.034, -2.989, 19.681]]}, "structure_relaxed_in_r2scan": {"lattice_angstrom": [[-1.594, 8.284, 0.0], [-6.377, -5.523, 0.0], [0.826, 3.416, 36.018]], "species": ["H", "H", "H", "H", "H", "H", "H", "H", "H", "V", "V", "V", "V", "V", "V", "V", "V", "V", "H", "H", "H", "H", "H", "H", "H", "H", "H", "H", "H", "H", "H", "H", "H", "H", "H", "N", "N", "N", "N", "N", "N", "N", "Ga", "Ga", "Ga", "Ga", "Ga", "Ga", "Ga", "N", "N", "N", "N", "N", "N", "N", "Ga", "Ga", "Ga", "Ga", "Ga", "Ga", "Ga", "N", "N", "N", "N", "N", "N", "N", "Ga", "Ga", "Ga", "Ga", "Ga", "Ga", "Ga", "N", "N", "N", "N", "N", "N", "N", "Ga", "Ga", "Ga", "Ga", "Ga", "Ga", "Ga", "N", "N", "N", "N", "N", "N", "N", "Ga", "Ga", "Ga", "Ga", "Ga", "Ga", "Ga", "N", "N", "N", "N", "N", "N", "N", "Ga", "Ga", "Ga", "Ga", "Ga", "Ga", "Ga", "N", "N", "N", "N", "N", "N", "N", "Ga", "Ga", "Ga", "Ga", "Ga", "Ga", "Ga", "Ga", "Ga", "Ga", "N", "N", "N", "N", "N", "N", "N", "Ga", "Ga", "Ga", "Ga", "V", "V", "N", "N", "N", "N", "N", "N", "N", "H", "V", "V", "V", "V", "V", "V", "V", "V", "V", "H", "H", "H", "H", "H", "H", "H", "H", "H", "H", "H", "H", "H", "H", "H", "H", "H", "V", "V", "V", "V", "V", "V", "V", "V", "V", "H", "H", "H", "H", "H", "H", "H", "H", "H", "H", "H", "H", "H", "H", "H", "H", "H", "H", "V", "V", "V", "V", "V", "V", "V", "V", "V", "H", "H", "H", "H", "H", "H", "H", "H", "H", "H", "H", "H", "H", "H", "H", "H", "H", "H", "V", "V", "V", "V", "V", "V", "V", "V", "V", "H", "H", "H", "H", "H", "H", "H", "H", "H"], "cartesian_positions_angstrom": [[-2.67, 7.07, -15.192], [-4.801, 5.225, -15.191], [-2.137, 4.304, -15.189], [-4.267, 2.453, -15.181], [-3.739, -0.287, -15.188], [-6.383, 0.625, -15.184], [-1.552, 1.559, -15.117], [-5.876, -2.199, -15.115], [-6.955, 3.429, -15.116], [-5.315, 3.684, -14.518], [-3.203, 5.533, -14.536], [-7.449, 1.846, -14.522], [-6.915, -0.909, -14.525], [-4.261, -1.822, -14.524], [-2.143, 0.011, -14.524], [-2.679, 2.774, -14.517], [-4.799, 0.928, -14.496], [-6.389, -3.68, -14.21], [-4.688, -3.348, -13.581], [-0.582, 0.212, -13.573], [-1.145, 3.154, -13.578], [-3.731, 4.005, -13.603], [-1.61, 5.834, -13.615], [-2.667, -1.524, -13.612], [-5.329, -0.61, -13.585], [-5.862, 2.156, -13.583], [-3.2, 1.235, -13.588], [-6.381, -3.674, -12.545], [-3.197, 0.007, -11.696], [-6.365, 0.006, -11.696], [-4.781, 2.75, -11.696], [-1.565, 2.747, -11.675], [-4.807, -2.778, -11.677], [-3.186, 5.523, -11.692], [-0.001, 0.032, -11.676], [-3.186, 0.004, -10.666], [-6.373, -0.002, -10.666], [-4.784, 2.761, -10.665], [-1.608, 2.771, -10.646], [-4.766, -2.752, -10.648], [-1.592, 8.267, -10.648], [-3.187, 5.523, -10.663], [-6.375, -3.681, -10.105], [-6.376, 1.838, -10.061], [-3.19, 1.843, -10.061], [-4.778, -0.919, -10.061], [-1.592, 4.605, -10.062], [-4.779, 4.601, -10.063], [-1.595, -0.92, -10.063], [-6.376, -3.681, -8.141], [-6.374, 1.84, -8.123], [-3.189, 1.84, -8.123], [-4.782, -0.918, -8.123], [-1.592, 4.606, -8.124], [-4.779, 4.6, -8.124], [-1.596, -0.921, -8.124], [-4.786, -2.764, -7.468], [-6.376, -5.516, -7.468], [-1.588, 2.759, -7.468], [-3.188, -0.0, -7.458], [-6.375, 0.001, -7.458], [-4.781, 2.761, -7.458], [-3.187, 5.523, -7.459], [-4.782, -2.761, -5.523], [-6.376, 0.001, -5.518], [-3.188, 0.0, -5.517], [-4.782, 2.762, -5.518], [0.0, 0.001, -5.523], [-1.594, 2.762, -5.523], [-3.188, 5.523, -5.518], [-6.376, -3.681, -4.866], [-1.594, 4.602, -4.865], [-4.782, -0.921, -4.864], [-6.377, 1.842, -4.864], [-1.593, -0.919, -4.864], [-3.187, 1.842, -4.864], [-4.783, 4.603, -4.865], [-6.377, -3.682, -2.917], [-1.594, 4.602, -2.917], [-4.783, -0.92, -2.917], [-6.377, 1.841, -2.917], [-1.594, -0.92, -2.917], [-3.188, 1.841, -2.917], [-4.783, 4.602, -2.917], [-4.783, -2.761, -2.277], [-6.377, 0.0, -2.277], [-3.188, 0.0, -2.277], [-4.783, 2.761, -2.277], [0.0, 0.0, -2.277], [-1.594, 2.761, -2.277], [-3.188, 5.522, -2.277], [-4.783, -2.761, -0.32], [-6.377, 0.0, -0.32], [-3.188, 0.0, -0.32], [-4.783, 2.761, -0.32], [0.0, 0.0, -0.32], [-1.594, 2.761, -0.32], [-3.188, 5.522, -0.32], [-6.377, -3.682, 0.32], [-1.594, 4.602, 0.32], [-4.783, -0.92, 0.32], [-6.377, 1.841, 0.32], [-1.594, -0.92, 0.32], [-3.188, 1.841, 0.32], [-4.783, 4.602, 0.32], [-6.377, -3.682, 2.277], [-1.594, 4.602, 2.277], [-4.783, -0.92, 2.277], [-6.377, 1.841, 2.277], [-1.594, -0.92, 2.277], [-3.188, 1.841, 2.277], [-4.783, 4.602, 2.277], [-4.783, -2.761, 2.917], [-6.377, 0.0, 2.917], [-3.188, 0.0, 2.917], [-4.783, 2.761, 2.917], [0.0, 0.0, 2.917], [-1.594, 2.761, 2.917], [-3.188, 5.522, 2.917], [-4.806, -2.75, 4.862], [-6.374, -0.004, 4.859], [-3.197, 0.002, 4.867], [-4.77, 2.75, 4.839], [0.008, 0.016, 4.85], [-1.604, 2.758, 4.868], [-3.185, 5.527, 4.916], [-6.397, -3.678, 5.531], [-1.554, 4.577, 5.531], [-4.784, -0.912, 5.536], [-6.371, 1.847, 5.475], [-1.586, -0.859, 5.512], [-3.188, 1.834, 5.542], [-4.834, 4.574, 5.444], [-3.315, 5.514, 7.642], [0.122, 0.104, 8.238], [-6.328, 0.088, 8.132], [-6.432, -3.655, 7.466], [-4.812, -0.919, 7.491], [-3.196, 1.806, 7.474], [-6.344, 1.864, 7.374], [-4.91, 4.53, 7.41], [-1.571, 4.585, 7.526], [-1.594, -0.84, 7.474], [-4.892, -2.742, 8.111], [-4.78, 2.663, 8.118], [-1.651, 2.678, 8.285], [-3.229, -0.007, 8.271], [-2.108, 6.314, 9.497], [-4.393, 4.79, 9.79], [-4.716, -3.018, 10.023], [-3.856, 0.043, 10.099], [-4.608, 2.893, 10.066], [-1.734, 2.093, 10.131], [-6.604, 0.784, 10.069], [-2.484, 4.738, 10.415], [-1.417, -0.773, 10.43], [-6.351, -1.562, 10.392], [-5.034, 1.275, 11.136], [-4.417, -1.462, 11.213], [-2.306, 0.56, 11.281], [-6.48, -3.149, 11.253], [-2.971, 3.176, 11.326], [-7.186, -0.486, 11.463], [-7.629, 2.19, 11.278], [-5.652, 4.032, 11.527], [-3.466, 5.999, 11.64], [-3.511, 1.636, 12.056], [-0.61, 0.813, 12.011], [-5.471, -0.291, 12.065], [-1.3, 3.432, 12.12], [-3.042, -1.057, 12.204], [-6.064, 2.454, 12.109], [-4.065, 4.38, 12.242], [-1.8, 6.299, 12.233], [-4.932, -2.844, 12.254], [-2.359, 0.406, 13.171], [-5.039, 1.284, 13.158], [-2.909, 3.156, 13.206], [-6.593, -3.259, 13.182], [-7.152, -0.527, 13.271], [-7.676, 2.24, 13.222], [-3.466, 5.931, 13.414], [-5.591, 4.056, 13.338], [-3.442, 1.614, 13.922], [-5.524, -0.255, 13.911], [-0.773, 0.713, 13.918], [-1.308, 3.446, 13.979], [-2.968, -1.117, 14.005], [-5.039, -2.954, 13.996], [-3.971, 4.352, 14.014], [-6.095, 2.496, 13.988], [-1.834, 6.236, 14.014], [-3.993, 0.109, 14.656], [-1.85, 1.91, 14.642], [-1.336, -0.81, 14.659], [-6.095, -1.742, 14.662], [-4.504, 2.809, 14.675], [-5.559, -4.52, 14.662], [-6.596, 0.953, 14.657], [-3.448, -2.671, 14.692], [-2.364, 4.678, 14.682], [-1.854, 6.21, 15.807], [-3.977, 4.371, 15.818], [-1.315, 3.451, 15.785], [-6.099, 2.528, 15.793], [-3.438, 1.608, 15.766], [-0.78, 0.686, 15.758], [-5.57, -0.237, 15.761], [-2.907, -1.156, 15.808], [-5.034, -3.0, 15.811], [-2.378, 4.672, 16.493], [-4.504, 2.829, 16.488], [-1.84, 1.907, 16.466], [-6.633, 0.99, 16.472], [-3.975, 0.074, 16.47], [-1.315, -0.839, 16.488], [-6.099, -1.771, 16.478], [-3.446, -2.688, 16.514], [-5.572, -4.536, 16.492], [-7.691, 2.212, 17.18], [-3.439, 5.907, 17.187], [-7.163, -0.546, 17.188], [-5.572, 4.052, 17.185], [-2.905, 3.128, 17.173], [-6.632, -3.304, 17.175], [-5.04, 1.296, 17.188], [-2.384, 0.382, 17.173], [-4.508, -1.46, 17.196], [-2.373, 4.671, 18.311], [-4.51, 2.818, 18.308], [-1.848, 1.908, 18.292], [-6.632, 0.984, 18.31], [-3.977, 0.063, 18.308], [-1.321, -0.857, 18.307], [-6.1, -1.776, 18.307], [-3.448, -2.688, 18.32], [-5.566, -4.54, 18.306], [-2.914, 3.133, 18.983], [-5.039, 1.284, 19.024], [-2.385, 0.372, 18.99], [-7.158, -0.555, 19.018], [-4.514, -1.468, 19.019], [-3.447, 5.889, 19.003], [-6.63, -3.311, 18.988], [-5.566, 4.053, 18.99], [-7.696, 2.209, 18.995], [-1.847, 6.196, 19.714], [-3.975, 4.352, 19.717], [-1.319, 3.434, 19.708], [-6.1, 2.516, 19.71], [-3.444, 1.599, 19.71], [-0.788, 0.677, 19.693], [-5.57, -0.249, 19.751], [-2.916, -1.163, 19.713], [-5.038, -3.006, 19.712]]}}, {"contact_face": "(311)", "contact_strains_percent": [0.6, -3.7], "area_angstrom2": 70.4, "formula": "H97Ga64N68V50", "electron_barrier_eV": 0.53, "hole_barrier_eV": 2.63, "interface_energy_J_per_m2": 2.14, "rough_electron_barrier_at_the_opposite_face_eV": 1.13, "k_mesh": [4, 2, 1], "largest_force_eV_per_angstrom": 0.228, "relaxation_settled": true, "thickest_mixed_layer_angstrom": 0.2, "contact_atoms": 147, "contact_atoms_over_3.6_angstrom_from_the_semiconductors": 93, "structure_from_the_learned_potential": {"lattice_angstrom": [[-6.377, 0.0, 0.0], [3.188, -11.045, 0.0], [0.002, 4.457, 34.635]], "species": ["H", "H", "H", "H", "H", "H", "H", "V", "V", "V", "V", "V", "H", "H", "H", "H", "H", "V", "H", "H", "H", "H", "V", "H", "V", "H", "H", "H", "V", "H", "H", "V", "V", "V", "H", "H", "V", "H", "H", "H", "N", "N", "N", "N", "N", "N", "N", "N", "Ga", "Ga", "Ga", "Ga", "Ga", "Ga", "Ga", "Ga", "N", "N", "N", "N", "N", "N", "N", "N", "Ga", "Ga", "Ga", "Ga", "Ga", "Ga", "Ga", "Ga", "N", "N", "N", "N", "N", "N", "N", "N", "Ga", "Ga", "Ga", "Ga", "Ga", "Ga", "Ga", "Ga", "N", "N", "N", "N", "N", "N", "N", "N", "Ga", "Ga", "Ga", "Ga", "Ga", "Ga", "Ga", "Ga", "N", "N", "N", "N", "N", "N", "N", "N", "Ga", "Ga", "Ga", "Ga", "Ga", "Ga", "Ga", "Ga", "N", "N", "N", "N", "N", "N", "N", "N", "Ga", "Ga", "Ga", "Ga", "Ga", "Ga", "Ga", "Ga", "N", "N", "N", "N", "N", "N", "N", "N", "Ga", "Ga", "Ga", "Ga", "Ga", "Ga", "Ga", "Ga", "N", "N", "Ga", "N", "N", "N", "Ga", "Ga", "N", "Ga", "Ga", "Ga", "N", "Ga", "Ga", "N", "H", "N", "N", "N", "N", "V", "V", "H", "H", "H", "H", "H", "V", "V", "V", "V", "V", "H", "H", "H", "H", "H", "H", "H", "H", "H", "V", "V", "V", "V", "V", "H", "H", "H", "H", "H", "H", "H", "H", "H", "H", "V", "V", "V", "V", "V", "H", "H", "H", "H", "H", "H", "H", "H", "H", "H", "V", "V", "V", "V", "V", "H", "H", "H", "H", "H", "H", "H", "H", "H", "H", "V", "V", "V", "V", "V", "H", "H", "H", "H", "H", "H", "H", "H", "H", "H", "V", "V", "V", "V", "V", "H", "H", "H", "H", "H", "H", "H", "H", "H", "H", "V", "V", "V", "V", "V", "H", "H", "H", "H", "H"], "cartesian_positions_angstrom": [[-0.62, -9.908, -17.841], [-0.023, -2.85, -17.579], [-4.356, -3.416, -15.096], [-2.639, -5.641, -14.795], [1.391, -9.886, -14.603], [-0.592, -7.754, -14.687], [-0.015, -1.005, -14.573], [-1.393, -4.415, -14.59], [-3.213, -2.074, -14.611], [-3.609, -8.723, -14.458], [-1.813, -10.936, -14.425], [0.745, -6.567, -14.403], [-0.266, -3.084, -14.334], [-2.432, -7.449, -14.098], [-0.509, -9.83, -14.016], [-4.885, -2.197, -14.054], [-1.89, -0.932, -14.015], [-5.248, -3.936, -13.696], [-2.182, -3.129, -13.799], [-0.144, -5.195, -13.657], [-4.22, -7.348, -13.485], [-2.586, -9.65, -13.312], [-3.2, -5.805, -13.042], [1.439, -5.595, -13.055], [-1.328, -8.251, -12.899], [-1.854, -4.683, -12.94], [0.071, -7.118, -12.781], [-4.777, -0.411, -12.736], [0.28, -11.001, -12.732], [-3.067, -1.804, -12.77], [-3.886, -4.136, -12.658], [1.142, -8.521, -12.623], [-0.232, -0.299, -12.529], [-1.208, -2.45, -12.539], [-1.834, -6.702, -12.471], [1.688, -10.16, -12.287], [-4.824, -2.172, -12.286], [0.287, -3.428, -12.273], [-0.255, -9.445, -12.211], [-0.013, -5.465, -11.59], [-3.208, -5.551, -10.859], [-1.607, -8.307, -10.793], [1.558, -8.287, -10.734], [-1.558, -2.755, -10.679], [-3.178, -0.026, -10.669], [-3.166, -11.048, -10.627], [-0.015, -5.508, -10.575], [-4.738, -2.716, -10.494], [-1.653, -6.479, -10.131], [-3.193, -9.176, -10.108], [-3.147, -3.757, -10.098], [1.622, -6.444, -10.104], [-0.042, -9.211, -10.045], [-1.598, -0.907, -10.002], [0.02, -3.67, -9.976], [-4.744, -0.848, -9.914], [-1.603, -6.451, -8.155], [1.601, -6.44, -8.144], [-3.193, -9.195, -8.142], [-3.163, -3.703, -8.133], [-0.008, -9.199, -8.106], [-1.593, -0.921, -8.074], [0.006, -3.684, -8.062], [-4.772, -0.901, -8.016], [1.595, -8.274, -7.48], [-0.005, -5.545, -7.474], [-1.606, -8.276, -7.47], [-3.182, -5.534, -7.469], [-4.756, -2.774, -7.452], [-1.595, -2.768, -7.439], [3.182, -11.021, -7.437], [0.016, -11.024, -7.415], [-1.597, -8.282, -5.523], [-3.188, -5.526, -5.522], [-4.774, -2.766, -5.509], [1.595, -8.281, -5.528], [-0.001, -5.531, -5.525], [-1.594, -2.762, -5.502], [0.007, -11.038, -5.487], [-0.001, 0.007, -5.5], [-3.19, -9.197, -4.864], [1.595, -6.444, -4.87], [0.005, -3.688, -4.869], [0.001, -9.193, -4.864], [-1.594, -6.444, -4.867], [-3.185, -3.687, -4.86], [-4.781, -0.921, -4.864], [-1.59, -0.921, -4.856], [-3.188, -9.204, -2.917], [1.594, -6.443, -2.917], [0.0, -3.682, -2.917], [0.0, -9.204, -2.917], [-1.594, -6.443, -2.917], [-3.188, -3.682, -2.917], [-4.783, -0.92, -2.917], [-1.594, -0.92, -2.917], [-1.594, -8.284, -2.277], [-3.188, -5.522, -2.277], [-4.783, -2.761, -2.277], [1.594, -8.284, -2.277], [0.0, -5.522, -2.277], [-1.594, -2.761, -2.277], [0.0, -11.045, -2.277], [0.0, 0.0, -2.277], [-1.594, -8.284, -0.32], [-3.188, -5.522, -0.32], [-4.783, -2.761, -0.32], [1.594, -8.284, -0.32], [0.0, -5.522, -0.32], [-1.594, -2.761, -0.32], [0.0, -11.045, -0.32], [0.0, 0.0, -0.32], [-3.188, -9.204, 0.32], [1.594, -6.443, 0.32], [0.0, -3.682, 0.32], [0.0, -9.204, 0.32], [-1.594, -6.443, 0.32], [-3.188, -3.682, 0.32], [-4.783, -0.92, 0.32], [-1.594, -0.92, 0.32], [-3.188, -9.204, 2.277], [1.594, -6.443, 2.277], [0.0, -3.682, 2.277], [0.0, -9.204, 2.277], [-1.594, -6.443, 2.277], [-3.188, -3.682, 2.277], [-4.783, -0.92, 2.277], [-1.594, -0.92, 2.277], [-1.594, -8.284, 2.917], [-3.188, -5.522, 2.917], [-4.783, -2.761, 2.917], [1.594, -8.284, 2.917], [0.0, -5.522, 2.917], [-1.594, -2.761, 2.917], [0.0, -11.045, 2.917], [0.0, 0.0, 2.917], [-1.62, -8.282, 4.888], [-3.184, -5.502, 4.895], [-4.765, -2.773, 4.924], [1.602, -8.293, 4.872], [-0.001, -5.52, 4.882], [-1.584, -2.77, 4.887], [-0.027, -11.044, 4.869], [-0.003, -0.007, 4.882], [-3.2, -9.223, 5.526], [1.6, -6.448, 5.47], [0.005, -3.689, 5.521], [-0.009, -9.189, 5.456], [-1.597, -6.436, 5.499], [-3.157, -3.677, 5.556], [-4.796, -0.923, 5.502], [-1.615, -0.918, 5.445], [-0.02, -9.177, 7.391], [-1.665, -0.893, 7.363], [1.569, -8.315, 8.128], [-1.598, -6.437, 7.465], [0.017, -3.691, 7.522], [-3.208, -9.278, 7.545], [-6.469, -0.096, 8.127], [0.018, -5.565, 8.077], [-3.088, -3.658, 7.628], [-4.741, -2.799, 8.09], [-1.604, -8.287, 8.053], [-0.006, -10.978, 7.998], [1.612, -6.448, 7.408], [-1.48, -2.628, 8.178], [-3.18, -5.551, 8.12], [-4.807, -0.932, 7.536], [-4.996, -2.816, 9.849], [-1.479, -8.17, 9.954], [-0.609, -1.377, 9.768], [0.008, -10.786, 9.927], [-3.53, -5.922, 9.984], [1.26, -6.981, 10.314], [-4.73, -1.048, 10.282], [0.266, -5.585, 9.745], [-3.922, -8.282, 10.756], [-2.108, -10.481, 10.824], [-3.182, -1.883, 10.768], [-1.104, -3.922, 10.881], [-0.651, -9.386, 11.036], [-1.907, -0.542, 11.07], [-2.507, -7.146, 11.1], [-0.013, -2.513, 11.209], [-4.292, -4.944, 11.42], [0.585, -8.091, 11.536], [2.536, -10.309, 11.479], [-1.161, -5.87, 11.47], [-3.048, -3.66, 11.462], [-5.1, -3.483, 12.134], [0.676, -10.152, 12.143], [-0.609, -1.254, 12.235], [-1.223, -7.897, 12.229], [-3.029, -5.717, 12.292], [1.914, -8.895, 12.399], [-5.689, -0.043, 12.425], [-3.805, -2.256, 12.37], [0.025, -6.659, 12.532], [-1.775, -4.461, 12.448], [-1.224, -9.855, 12.734], [-3.166, -7.669, 12.752], [-2.502, -1.052, 12.735], [-0.556, -3.216, 12.817], [1.29, -5.463, 12.875], [-3.176, -9.687, 13.393], [-4.439, -0.896, 13.401], [-2.504, -3.075, 13.409], [1.331, -7.505, 13.449], [-0.572, -5.275, 13.498], [0.022, -10.711, 13.726], [-1.898, -8.48, 13.728], [-1.244, -1.862, 13.755], [-3.776, -6.281, 13.8], [0.69, -4.053, 13.789], [0.05, -0.652, 14.049], [1.305, -9.496, 14.014], [-4.409, -2.838, 14.03], [-0.622, -7.281, 14.104], [-2.484, -5.062, 14.093], [-2.507, -7.113, 14.74], [-4.424, -4.892, 14.751], [-0.612, -9.309, 14.678], [0.033, -2.672, 14.729], [-1.889, -0.476, 14.687], [-1.225, -5.863, 15.09], [-3.14, -3.668, 15.009], [0.679, -8.109, 14.992], [-5.056, -1.47, 15.011], [2.582, -10.304, 14.992], [-2.512, -9.076, 15.295], [-4.433, -6.883, 15.371], [-3.784, -0.255, 15.323], [0.086, -4.641, 15.329], [-1.854, -2.474, 15.346], [-1.904, -4.441, 15.975], [-3.785, -2.295, 15.986], [0.102, -6.766, 15.941], [-5.702, -0.089, 15.96], [1.91, -8.904, 15.915], [-0.574, -3.282, 16.344], [-2.498, -1.082, 16.279], [1.324, -5.48, 16.362], [-1.237, -9.897, 16.274], [-3.166, -7.719, 16.33], [-1.933, -6.532, 16.629], [-3.758, -4.261, 16.631], [0.053, -8.669, 16.595], [-5.66, -2.075, 16.626], [1.958, -10.929, 16.583], [-1.232, -1.902, 17.277], [0.069, -10.71, 17.198], [0.708, -4.08, 17.355], [-1.773, -8.452, 17.237], [-3.776, -6.296, 17.33], [0.059, -0.693, 17.574], [1.352, -9.496, 17.539], [-4.392, -2.882, 17.613], [-0.557, -7.233, 17.573], [-2.45, -5.082, 17.574], [-1.168, -3.868, 17.961], [-3.072, -1.725, 17.861], [0.737, -6.049, 18.002], [-1.831, -10.533, 17.844], [-3.851, -8.156, 17.995], [2.546, -10.381, 18.517], [0.713, -8.072, 18.51], [-5.044, -1.523, 18.594], [-1.208, -5.862, 18.604], [-3.093, -3.684, 18.534], [-2.543, -9.098, 18.761], [-4.419, -6.848, 19.02], [-3.748, -0.343, 18.76], [0.109, -4.68, 19.039], [-1.815, -2.499, 18.917], [-0.543, -1.318, 19.178], [0.633, -10.08, 19.04], [-4.95, -3.462, 19.214], [-1.274, -7.79, 19.082], [-3.065, -5.662, 19.173]]}, "structure_relaxed_in_r2scan": {"lattice_angstrom": [[-6.377, 0.0, 0.0], [3.188, -11.045, 0.0], [-0.105, 4.355, 34.665]], "species": ["H", "H", "H", "H", "H", "H", "H", "V", "V", "V", "V", "V", "H", "H", "H", "H", "H", "V", "H", "H", "H", "H", "V", "H", "V", "H", "H", "H", "V", "H", "H", "V", "V", "V", "H", "H", "V", "H", "H", "H", "N", "N", "N", "N", "N", "N", "N", "N", "Ga", "Ga", "Ga", "Ga", "Ga", "Ga", "Ga", "Ga", "N", "N", "N", "N", "N", "N", "N", "N", "Ga", "Ga", "Ga", "Ga", "Ga", "Ga", "Ga", "Ga", "N", "N", "N", "N", "N", "N", "N", "N", "Ga", "Ga", "Ga", "Ga", "Ga", "Ga", "Ga", "Ga", "N", "N", "N", "N", "N", "N", "N", "N", "Ga", "Ga", "Ga", "Ga", "Ga", "Ga", "Ga", "Ga", "N", "N", "N", "N", "N", "N", "N", "N", "Ga", "Ga", "Ga", "Ga", "Ga", "Ga", "Ga", "Ga", "N", "N", "N", "N", "N", "N", "N", "N", "Ga", "Ga", "Ga", "Ga", "Ga", "Ga", "Ga", "Ga", "N", "N", "N", "N", "N", "N", "N", "N", "Ga", "Ga", "Ga", "Ga", "Ga", "Ga", "Ga", "Ga", "N", "N", "Ga", "N", "N", "N", "Ga", "Ga", "N", "Ga", "Ga", "Ga", "N", "Ga", "Ga", "N", "H", "N", "N", "N", "N", "V", "V", "H", "H", "H", "H", "H", "V", "V", "V", "V", "V", "H", "H", "H", "H", "H", "H", "H", "H", "H", "V", "V", "V", "V", "V", "H", "H", "H", "H", "H", "H", "H", "H", "H", "H", "V", "V", "V", "V", "V", "H", "H", "H", "H", "H", "H", "H", "H", "H", "H", "V", "V", "V", "V", "V", "H", "H", "H", "H", "H", "H", "H", "H", "H", "H", "V", "V", "V", "V", "V", "H", "H", "H", "H", "H", "H", "H", "H", "H", "H", "V", "V", "V", "V", "V", "H", "H", "H", "H", "H", "H", "H", "H", "H", "H", "V", "V", "V", "V", "V", "H", "H", "H", "H", "H"], "cartesian_positions_angstrom": [[-0.576, -9.737, -17.768], [0.088, -2.924, -17.728], [-4.352, -3.406, -15.119], [-2.635, -5.571, -14.765], [1.377, -9.834, -14.569], [-0.61, -7.706, -14.672], [-0.089, -0.904, -14.355], [-1.358, -4.34, -14.638], [-3.272, -2.059, -14.62], [-3.617, -8.673, -14.489], [-1.846, -10.919, -14.423], [0.749, -6.523, -14.401], [-0.276, -2.967, -14.386], [-2.465, -7.386, -14.102], [-0.56, -9.771, -14.028], [-4.951, -2.157, -14.118], [-1.965, -0.908, -14.014], [-5.311, -3.927, -13.747], [-2.219, -3.128, -13.76], [-0.197, -5.202, -13.612], [-4.241, -7.346, -13.463], [-2.635, -9.634, -13.287], [-3.254, -5.875, -13.086], [1.383, -5.588, -13.033], [-1.322, -8.266, -12.957], [-1.894, -4.771, -13.01], [0.048, -7.144, -12.78], [-4.824, -0.412, -12.724], [0.252, -10.985, -12.722], [-3.091, -1.794, -12.792], [-3.855, -4.198, -12.791], [1.162, -8.565, -12.618], [-0.306, -0.234, -12.554], [-1.118, -2.358, -12.603], [-1.833, -6.685, -12.519], [1.604, -10.172, -12.108], [-4.858, -2.216, -12.334], [0.286, -3.484, -12.259], [-0.282, -9.433, -12.213], [-0.039, -5.459, -11.578], [-3.22, -5.565, -10.864], [-1.604, -8.304, -10.805], [1.544, -8.284, -10.722], [-1.542, -2.747, -10.732], [-3.216, -0.017, -10.658], [-3.187, -11.038, -10.612], [-0.029, -5.506, -10.562], [-4.731, -2.721, -10.514], [-1.666, -6.485, -10.138], [-3.196, -9.172, -10.117], [-3.133, -3.752, -10.138], [1.611, -6.444, -10.102], [-0.056, -9.208, -10.031], [-1.619, -0.91, -10.026], [0.019, -3.656, -9.989], [-4.779, -0.853, -9.934], [-1.606, -6.451, -8.145], [1.592, -6.438, -8.132], [-3.196, -9.192, -8.125], [-3.163, -3.701, -8.141], [-0.014, -9.199, -8.078], [-1.604, -0.924, -8.067], [0.002, -3.685, -8.058], [-4.785, -0.908, -8.014], [1.592, -8.274, -7.48], [-0.013, -5.542, -7.479], [-1.612, -8.275, -7.468], [-3.186, -5.531, -7.482], [-4.757, -2.776, -7.467], [-1.598, -2.767, -7.45], [3.172, -11.025, -7.45], [0.005, -11.032, -7.426], [-1.601, -8.279, -5.509], [-3.191, -5.522, -5.519], [-4.776, -2.766, -5.508], [1.592, -8.278, -5.517], [-0.004, -5.528, -5.517], [-1.596, -2.762, -5.498], [0.001, -11.038, -5.482], [-0.006, 0.008, -5.496], [-3.194, -9.197, -4.871], [1.592, -6.441, -4.878], [0.003, -3.685, -4.879], [-0.003, -9.194, -4.872], [-1.598, -6.441, -4.874], [-3.188, -3.686, -4.869], [-4.786, -0.92, -4.874], [-1.594, -0.92, -4.866], [-3.188, -9.204, -2.917], [1.594, -6.443, -2.917], [0.0, -3.682, -2.917], [0.0, -9.204, -2.917], [-1.594, -6.443, -2.917], [-3.188, -3.682, -2.917], [-4.783, -0.92, -2.917], [-1.594, -0.92, -2.917], [-1.594, -8.284, -2.277], [-3.188, -5.522, -2.277], [-4.783, -2.761, -2.277], [1.594, -8.284, -2.277], [0.0, -5.522, -2.277], [-1.594, -2.761, -2.277], [0.0, -11.045, -2.277], [0.0, 0.0, -2.277], [-1.594, -8.284, -0.32], [-3.188, -5.522, -0.32], [-4.783, -2.761, -0.32], [1.594, -8.284, -0.32], [0.0, -5.522, -0.32], [-1.594, -2.761, -0.32], [0.0, -11.045, -0.32], [0.0, 0.0, -0.32], [-3.188, -9.204, 0.32], [1.594, -6.443, 0.32], [0.0, -3.682, 0.32], [0.0, -9.204, 0.32], [-1.594, -6.443, 0.32], [-3.188, -3.682, 0.32], [-4.783, -0.92, 0.32], [-1.594, -0.92, 0.32], [-3.188, -9.204, 2.277], [1.594, -6.443, 2.277], [0.0, -3.682, 2.277], [0.0, -9.204, 2.277], [-1.594, -6.443, 2.277], [-3.188, -3.682, 2.277], [-4.783, -0.92, 2.277], [-1.594, -0.92, 2.277], [-1.594, -8.284, 2.917], [-3.188, -5.522, 2.917], [-4.783, -2.761, 2.917], [1.594, -8.284, 2.917], [0.0, -5.522, 2.917], [-1.594, -2.761, 2.917], [0.0, -11.045, 2.917], [0.0, 0.0, 2.917], [-1.623, -8.28, 4.879], [-3.163, -5.496, 4.872], [-4.763, -2.771, 4.913], [1.598, -8.292, 4.86], [-0.002, -5.519, 4.861], [-1.574, -2.769, 4.878], [-0.031, -11.042, 4.859], [-0.004, 0.003, 4.875], [-3.208, -9.211, 5.56], [1.61, -6.436, 5.456], [0.011, -3.699, 5.534], [-0.012, -9.184, 5.484], [-1.585, -6.442, 5.514], [-3.148, -3.676, 5.561], [-4.801, -0.923, 5.51], [-1.615, -0.914, 5.445], [-0.03, -9.179, 7.403], [-1.666, -0.891, 7.353], [1.536, -8.232, 8.223], [-1.563, -6.449, 7.478], [0.031, -3.711, 7.52], [-3.23, -9.252, 7.558], [-6.479, -0.082, 8.125], [0.07, -5.604, 8.105], [-3.072, -3.658, 7.598], [-4.732, -2.814, 8.093], [-1.608, -8.302, 8.103], [-0.011, -10.983, 8.0], [1.645, -6.407, 7.346], [-1.463, -2.635, 8.18], [-3.162, -5.56, 8.104], [-4.82, -0.945, 7.526], [-4.966, -2.989, 9.903], [-1.462, -8.195, 10.018], [-0.672, -1.488, 9.767], [-0.079, -10.902, 9.943], [-3.5, -5.939, 9.954], [1.295, -7.102, 10.504], [-4.782, -1.09, 10.302], [0.36, -5.618, 9.834], [-3.896, -8.408, 10.827], [-2.253, -10.518, 10.768], [-3.232, -1.977, 10.791], [-1.253, -4.029, 10.84], [-0.723, -9.511, 11.041], [-1.952, -0.655, 11.115], [-2.568, -7.127, 11.135], [-0.085, -2.67, 11.203], [-4.524, -4.869, 11.183], [0.484, -8.211, 11.633], [2.487, -10.38, 11.495], [-1.198, -5.901, 11.457], [-3.125, -3.751, 11.515], [-5.156, -3.471, 12.144], [0.624, -10.271, 12.145], [-0.619, -1.358, 12.222], [-1.309, -7.906, 12.27], [-3.205, -5.681, 12.208], [1.844, -8.982, 12.444], [-5.715, -0.127, 12.404], [-3.799, -2.318, 12.424], [-0.046, -6.7, 12.604], [-1.842, -4.528, 12.457], [-1.281, -9.942, 12.752], [-3.223, -7.764, 12.744], [-2.546, -1.105, 12.765], [-0.623, -3.293, 12.814], [1.251, -5.484, 12.747], [-3.222, -9.773, 13.392], [-4.493, -0.979, 13.41], [-2.536, -3.162, 13.435], [1.25, -7.583, 13.476], [-0.656, -5.321, 13.534], [-0.039, -10.792, 13.745], [-1.964, -8.562, 13.75], [-1.3, -1.929, 13.76], [-3.853, -6.344, 13.721], [0.64, -4.14, 13.758], [-0.008, -0.702, 14.035], [1.233, -9.568, 14.04], [-4.461, -2.909, 14.023], [-0.705, -7.347, 14.149], [-2.559, -5.134, 14.074], [-2.596, -7.172, 14.745], [-4.491, -4.985, 14.739], [-0.677, -9.387, 14.698], [-0.032, -2.779, 14.744], [-1.937, -0.541, 14.708], [-1.299, -5.926, 15.131], [-3.216, -3.742, 15.003], [0.609, -8.172, 15.017], [-5.121, -1.554, 15.005], [2.535, -10.357, 15.001], [-2.57, -9.12, 15.292], [-4.491, -6.933, 15.361], [-3.856, -0.323, 15.332], [0.026, -4.698, 15.317], [-1.918, -2.553, 15.353], [-1.995, -4.503, 15.98], [-3.858, -2.376, 15.994], [0.029, -6.81, 15.971], [-5.764, -0.193, 15.974], [1.841, -8.966, 15.922], [-0.649, -3.384, 16.373], [-2.576, -1.158, 16.284], [1.236, -5.537, 16.379], [-1.325, -9.962, 16.288], [-3.234, -7.799, 16.344], [-2.016, -6.585, 16.649], [-3.835, -4.32, 16.63], [-0.038, -8.707, 16.617], [-5.747, -2.144, 16.63], [1.881, -11.0, 16.596], [-1.314, -1.988, 17.3], [0.004, -10.777, 17.195], [0.648, -4.14, 17.38], [-1.832, -8.482, 17.226], [-3.862, -6.37, 17.364], [-0.019, -0.785, 17.628], [1.282, -9.535, 17.536], [-4.481, -2.94, 17.612], [-0.643, -7.264, 17.59], [-2.526, -5.131, 17.589], [-1.281, -3.893, 18.0], [-3.165, -1.787, 17.86], [0.679, -6.1, 18.042], [-1.883, -10.633, 17.843], [-3.918, -8.21, 18.014], [2.477, -10.447, 18.511], [0.621, -8.12, 18.555], [-5.115, -1.596, 18.642], [-1.308, -5.929, 18.669], [-3.19, -3.748, 18.548], [-2.606, -9.201, 18.666], [-4.51, -6.92, 19.074], [-3.802, -0.403, 18.741], [0.0, -4.721, 19.004], [-1.941, -2.546, 18.933], [-0.646, -1.388, 19.218], [0.544, -10.11, 19.049], [-5.06, -3.512, 19.228], [-1.408, -7.853, 19.074], [-3.163, -5.725, 19.197]]}}], "notes_on_the_results": {"notes": ["in cell 1 one or more of the contact's atoms have at least four N neighbours, as in their nitride, which the mixed layer's thickness can miss; the barrier is that of this reacted interface", "in cell 1 the two interfaces together hold much more N than the semiconductor's formula gives, as the search could add and remove atoms; a real contact with less N to draw on could have another barrier", "the search could add or remove atoms at the chemical potentials given, as if from a reservoir, and the interface energy includes what that gained; had the two crystals been their only source, with pure elements left over, the same cells would give 2.01 J/m², or less if those elements reacted in turn"]}, "run_times": ["structure search with the learned potential PET-MAD, 7 runs (112 to 279 atoms): 553 to 1,983 s each on 16 vCPUs (AMD EPYC, Intel Xeon).", "r²SCAN relaxation in our DFT code, 2 runs (255 to 279 atoms): 233 to 503 s each on 16 vCPUs (AMD EPYC).", "r²SCAN single point in our DFT code (255 atoms): 1,393 s on 16 vCPUs (AMD EPYC).", "r²SCAN single point in our DFT code (279 atoms): 168 s on 16 vCPUs (AMD EPYC)."]}